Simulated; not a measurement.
{"formula": "CrIr2Pt", "space_group": "P4/mmm", "property": "orbital make-up of the electronic states", "method": {"name": "r²SCAN, with Löwdin's projections of the states", "program": "our DFT code", "known_error": "In our tests on 61 crystals, our DFT code and VASP agreed within 0.05 eV on a centre and 1 point on a share nine times in ten, but another choice of orbitals often changes a share by 10 to 60% of itself, and typically moves a centre by 0.1 eV, or by 0.3 for an early metal's d and 0.7 for a metal's p."}, "notes": ["Our DFT code projects the states on free atoms' orbitals, made orthogonal by Löwdin's method, and our own script averages over energy, so counts and shares are approximate.", "A shell's centre is the mean energy of the middle 80% of its filled states, over all its element's atoms, and its marks are the means around their 10% and 90% points. Its count includes its share of the bonds, so a formally empty shell has one too.", "Energies are from the Fermi level, and states are counted down to −12 eV, or −17 for Cr 3d. A shell may have gaps between its marks, so its centre is a mean and needn't be a level. Weight in a distant band can pull a mark far out, and the centre too.", "Densities of states are of both spins, and are converged to about 5%, except beside narrow peaks and in dips. Those at the Fermi level are averaged over about 0.1 eV, so beside a steep edge they take in its tail.", "The rest of the states lies in shells that aren't named, such as most elements' outer s, or in no orbital, as between the atoms. Most metals' empty p shells aren't projected on, so their neighbours' counts and shares take in part of that weight.", "These states are calculated without spin–orbit coupling, which would split Ir 5d and Pt 5d.", "The remaining notes are on the crystal's structure and ground state.", "r²SCAN puts the magnetic metals Cr, Fe and Co too low in energy beside many of their compounds, so one that has been made can seem unstable, most of all where that element is among its competing phases.", "r²SCAN can give a metal moments that are too large, or that the real one lacks, and can choose the wrong order."], "structure": {"cell": {"a": 3.838, "c": 3.818}, "sites": [["Cr", "1a", 0, 0, 0], ["Ir", "2e", 0, 0.5, 0.5], ["Pt", "1c", 0.5, 0.5, 0]], "relaxed_in": "r²SCAN", "starting_structure": "a calculated one from the Alexandria database"}, "values": {"filled_shells": {"Cr 3d": {"electrons_per_atom": 5.0, "centre_eV": -2.45, "lower_mark_eV": -5.7, "upper_mark_eV": -0.5}, "Ir 5d": {"electrons_per_atom": 7.9, "centre_eV": -3.52, "lower_mark_eV": -6.4, "upper_mark_eV": -0.9}, "Pt 5d": {"electrons_per_atom": 8.8, "centre_eV": -4.53, "lower_mark_eV": -6.6, "upper_mark_eV": -1.7}}, "states_at_the_fermi_level_per_eV_per_atom": 0.75, "mean_states_per_eV_per_atom_in_ranges_from_the_fermi_level": {"−1.5 to 0 eV": 0.94, "−0.3 to 0 eV": 0.76, "0 to 0.3 eV": 0.83, "0 to 1.5 eV": 0.76}, "shares_at_the_fermi_level_percent": {"Ir 5d": 50, "Cr 3d": 29, "Pt 5d": 15, "the rest": 6}, "states_at_the_fermi_level_per_eV_per_atom_of_its_element": {"Cr 3d": 0.87, "Ir 5d": 0.75, "Pt 5d": 0.45}}, "ground_state": {"method": "r²SCAN", "program": "our DFT code", "energy_above_hull_meV_per_atom": 56, "magnetic_order": "ferromagnetic"}, "notes_on_the_results": {"notes": ["Within 1.5 eV of the Fermi level the density of states, per eV and atom and averaged over about 0.1 eV, is highest (1.11) at −1.00 eV. Within 1.5 eV of the Fermi level it is lowest (0.43) at +1.35 eV."]}, "run_times": {"this_property": ["Our DFT code, r²SCAN single point with density of states (4 atoms, 9×9×9 k-mesh, 17×17×17 k-mesh for the density of states, spin-polarised): 39 s on 4 vCPUs (AMD EPYC)."]}}